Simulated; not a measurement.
{"formula": "C6H8N10O10", "space_group": "P-1", "property": "Bader charges", "method": {"name": "r²SCAN+rVV10, with Bader's analysis of the density", "program": "our DFT code", "known_error": "In our tests on over 100 crystals, our DFT code's and VASP's mean charges of an element differed by 0.01 e in the median, and by about 0.3 e at most, in perchlorates, where our DFT code's match a calculation with all the electrons."}, "notes": ["Sites are numbered by element in the order of the structure's list, and are given only where an element's atoms differ by 0.05 e or more.", "A Bader charge is not an oxidation state: in a salt it's usually smaller, and in an alloy it also counts how the atoms share the space.", "Our own script averages the atoms' charges, and gives any maximum of the density on a bond between two like atoms of a non-metal or metalloid to those atoms.", "The remaining notes are on the crystal's structure and ground state.", "In a crystal of molecules, the gap in r²SCAN+rVV10 was typically 35 to 45% narrower than by G₀W₀ in our tests."], "values": {"mean_charges_e": {"C": 1.12, "H": 0.51, "O": -0.65, "N": -0.43}, "charges_of_unlike_sites_e": {"C1": 1.27, "C2": 1.22, "C3": 0.88, "O1": -0.56, "O2": -1.12, "O3": -0.56, "O4": -0.52, "O5": -0.5, "N1": -0.74, "N2": -1.16, "N3": -0.72, "N4": 0.25, "N5": 0.23}, "mean_basin_volumes_Å3": {"C": 6.7, "H": 2.5, "O": 15.0, "N": 11.6}}, "structure": {"cell": {"a": 6.609, "b": 6.692, "c": 8.065, "alpha": 79.37, "beta": 76.99, "gamma": 72.37}, "sites": [["C", "2i", 0.0565, 0.0533, 0.4279], ["C", "2i", 0.27, 0.2307, 0.2915], ["C", "2i", 0.4275, 0.3494, 0.2621], ["H", "2i", 0.0309, 0.6766, 0.0827], ["H", "2i", 0.0536, 0.329, 0.7046], ["H", "2i", 0.1683, 0.1237, 0.8392], ["H", "2i", 0.2132, 0.359, 0.8277], ["O", "2i", 0.1868, 0.5662, 0.4374], ["O", "2i", 0.2125, 0.1305, 0.4511], ["O", "2i", 0.2839, 0.5691, 0.926], ["O", "2i", 0.3561, 0.8637, 0.9292], ["O", "2i", 0.4898, 0.6444, 0.3297], ["N", "2i", 0.0229, 0.0931, 0.2714], ["N", "2i", 0.1011, 0.284, 0.8213], ["N", "2i", 0.1613, 0.2106, 0.1829], ["N", "2i", 0.3706, 0.5297, 0.3438], ["N", "2i", 0.3959, 0.6956, 0.8682]], "relaxed_in": "r²SCAN+rVV10", "starting_structure": "a measured one from the Crystallography Open Database"}, "ground_state": {"method": "r²SCAN+rVV10", "program": "our DFT code", "energy_above_hull_meV_per_atom": 554, "magnetic_order": "none"}, "run_times": {"this_property": ["Our DFT code, r²SCAN+rVV10 single point with Bader charges (34 atoms, 120 k-points): 27 s on 16 vCPUs (AMD EPYC)."]}}